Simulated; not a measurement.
{"formula": "P4O6S", "space_group": "P2_1/c", "property": "refractive index and optical absorption", "method": {"name": "r²SCAN+rVV10 by independent particles, moved to HSE06's gap, without excitons, local fields, phonons or spin–orbit coupling", "program": "dft", "known_error": "In our tests on three crystals of molecules or rare-gas atoms the refractive index was 6 to 9% too high, partly because their relaxed cells are denser than the measured ones."}, "notes": ["Local fields, which are strong in a molecule or a molecular ion, would lower the index most along its bonds, and can halve the birefringence.", "The onsets rest on HSE06's gap, which is too narrow in such crystals, and leave out excitons, which lower a real edge and so take back much of that error, or reverse it. In our two tests, that gap lay 0.3 and 0.4 eV above the measured edge of absorption.", "Coordinates of k are in the reciprocal axes of the conventional cell.", "The remaining notes are on the crystal's structure and ground state.", "In a crystal of molecules, the gap in r²SCAN+rVV10 was typically 35 to 45% narrower than by G₀W₀ in our tests."], "values": {"refractive_index_at_long_wavelengths": 1.83, "electronic_permittivity": 3.34, "refractive_index_at_589_nm": 1.87, "refractive_index_at_589_nm_by_polarisation": {"along b": 1.81, "nearly perpendicular to the ab plane": 1.82, "at 6° from a": 1.97}, "birefringence_at_long_wavelengths": 0.137, "birefringence_at_589_nm": 0.154, "abbe_number": 28, "onset_of_direct_absorption_at_1_per_μm_eV": 4.82, "onset_above_band_gap_eV": 0.22, "onset_of_direct_absorption_at_10_per_μm_eV": 5.02, "direct_absorption_at_589_nm_per_μm": 0, "efficiency_of_an_ideal_solar_cell_0.5_μm_thick_by_direct_absorption_percent": 0.0}, "structure": {"cell": {"a": 8.159, "b": 9.072, "c": 9.447, "beta": 89.97}, "sites": [["P", "4e", 0.0276, 0.0427, 0.2705], ["P", "4e", 0.2991, 0.6113, 0.9016], ["P", "4e", 0.3134, 0.2111, 0.3515], ["P", "4e", 0.3264, 0.0053, 0.1094], ["O", "4e", 0.0981, 0.5832, 0.8718], ["O", "4e", 0.1105, 0.1894, 0.3304], ["O", "4e", 0.122, 0.0152, 0.1249], ["O", "4e", 0.3511, 0.0597, 0.4405], ["O", "4e", 0.3633, 0.614, 0.7361], ["O", "4e", 0.3732, 0.1605, 0.192], ["S", "4e", 0.2039, 0.5514, 0.2444]], "relaxed_in": "r²SCAN+rVV10", "starting_structure": "a calculated one from the Materials Project"}, "ground_state": {"method": "r²SCAN+rVV10", "program": "dft", "energy_above_hull_meV_per_atom": 128, "magnetic_order": "none"}, "notes_on_the_results": {"notes": ["Every transition is moved up by 0.91 eV, which makes the least direct gap 4.77 eV, as in HSE06. The band gap in HSE06 is 4.60 eV, and without phonons nothing is absorbed between the two.", "The transition across r²SCAN+rVV10's least direct gap, at a point near k = (0.4, 0, −0.04), is weak: its Kane energy 2|p|²/m is 0.02 eV, as a mean over polarisations. The first transition at that point whose mean Kane energy is 1 eV or more lies 0.34 eV higher.", "The polarisations' onsets lie close together: their spread, from where one reaches 1 per μm to where all do, is 0.08 eV.", "Up to 12 eV, the mean ε₂, smoothed by 0.1 eV, has peaks of 3.4 at 5.8 eV, 2.8 at 7.0 eV and 4.0 at 8.7 eV."]}, "run_times": {"this_property": ["HSE06 single point with band energies (44 atoms, 8 k-points, bands at 5 k-points): 92 s on 16 vCPUs (Intel Xeon).", "r²SCAN+rVV10 single point with independent-particle optics (44 atoms, 36 k-points, 267 bands, k·p interpolation between the k-points): 84 s on 16 vCPUs (Intel Xeon).", "r²SCAN+rVV10 single point with independent-particle optics (44 atoms, 36 k-points, 1 k-point for the optics, 80 empty bands): 56 s on 16 vCPUs (Intel Xeon).", "Together these used 62 vCPU-minutes."]}}